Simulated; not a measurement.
{"formula": "Tl5I4Br", "space_group": "Immm", "property": "effective masses", "method": {"name": "r²SCAN+rVV10 without spin–orbit coupling or phonons, as the bare bands' conductivity masses, averaged over each edge's carriers at 300 K", "program": "The DFT code and BoltzTraP2 26.3.1", "known_error": "Without spin–orbit coupling, masses in compounds of Tl, Pb, Bi, Po or At can be far off, and in our tests on two lead chalcogenides were about four times the measured ones or more."}, "notes": ["A carrier's mass is the harmonic mean over directions.", "The distance to the next band is the least at one k-point, among the states within 0.1 eV of the edge.", "Spin–orbit coupling on its heavy atoms can change the masses markedly.", "Coordinates of k are in the reciprocal axes of the conventional cell.", "The remaining notes are on the crystal's structure and ground state.", "Without spin–orbit coupling, the gap in r²SCAN+rVV10 of a halide of Tl or Pb is typically about 10% too narrow.", "With spin–orbit coupling a gap in r²SCAN+rVV10 is usually too narrow, so it needn't be nearer the real one than the gap without."], "values": {"electron_mass_mₑ": 0.37, "electron_masses_by_direction_mₑ": {"along a": 0.35, "along b": 0.35, "along c": 0.43}, "electron_density_of_states_mass_mₑ": 0.79, "effective_density_of_conduction_states_at_300_K_per_cm3": 1.8e+19, "conduction_bottom_at": "zone-boundary point k = (0, 0.5, 0.5)", "distance_to_the_next_conduction_band_eV": 0.23, "hole_mass_mₑ": 0.42, "hole_masses_by_direction_mₑ": {"along b": 0.37, "along a": 0.43, "along c": 0.47}, "hole_density_of_states_mass_mₑ": 0.91, "effective_density_of_valence_states_at_300_K_per_cm3": 2.2e+19, "valence_top_at": "zone-boundary point k = (0.5, 0.5, 0)", "distance_to_the_next_valence_band_eV": 0.06}, "structure": {"cell": {"a": 4.879, "b": 6.888, "c": 24.24}, "sites": [["Tl", "2a", 0, 0, 0], ["Tl", "4i", 0, 0, 0.2036], ["Tl", "4i", 0, 0, 0.4084], ["I", "4j", 0.5, 0, 0.1015], ["I", "4j", 0.5, 0, 0.3056], ["Br", "2d", 0.5, 0, 0.5]], "relaxed_in": "r²SCAN+rVV10", "starting_structure": "a calculated one from the Alexandria database"}, "ground_state": {"method": "r²SCAN+rVV10", "program": "dft", "energy_above_hull_meV_per_atom": 27, "magnetic_order": "none"}, "notes_on_the_results": {"notes": ["The conduction band comes within 0.02 eV of its bottom at the zone-boundary point k = (0.5, 0.5, 0) too."]}, "run_times": {"this_property": ["r²SCAN+rVV10 single point with band energies (10 atoms, 25 k-points, bands at 32 k-points): 29 s on 4 vCPUs (Intel Xeon).", "r²SCAN+rVV10 single point with band energies, 5 runs (10 atoms, 25 k-points): from 8 s (bands at 134 k-points) to 55 s (bands at 320 k-points) on 16 vCPUs, summing to 1.7 min.", "BoltzTraP2, band interpolation and Boltzmann transport (10 atoms, 5 bands, 655 irreducible k-points): 9 s on 4 vCPUs (AMD EPYC).", "Together these used 30 vCPU-minutes."]}}